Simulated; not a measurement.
{"formula": "AgZnNi2F8", "space_group": "C2/m", "property": "orbital make-up of the electronic states", "method": {"name": "r²SCAN+U (U = 2.4 eV on Ni), with Löwdin's projections of the states", "program": "our DFT code", "known_error": "In our tests on eleven compounds of Cr to Ni, VASP's U, which acts on other orbitals than our DFT code's, gave the d states 1 to 9 points more of the valence edge, in one made the lowest empty state another band's, and moved the d states' centre up by up to 0.4 eV and the anion's p down by up to 0.6 in the five where those were compared, while another choice of orbitals often changes a share by 10 to 60% of itself."}, "notes": ["Our DFT code projects the states on free atoms' orbitals, made orthogonal by Löwdin's method, and our own script averages over energy, so counts and shares are approximate.", "A shell's centre is the mean energy of the middle 80% of its filled states, over all its element's atoms, and its marks are the means around their 10% and 90% points. Its count includes its share of the bonds, so a formally empty shell has one too.", "What a shell has below the lowest energy that is counted, as in the 2s bands of N, O and F, is left out, so its count can be short.", "In our tests against measurement (in arXiv:1505.05245 and arXiv:2007.11150), r²SCAN put the d states of Zn and Cd 1.6 to 3.2 eV too high.", "Energies are from the valence-band top, and states are counted down to −12 eV, or −17 for Zn 3d. A shell may have gaps between its marks, so its centre is a mean and needn't be a level. Weight in a distant band can pull a mark far out, and the centre too.", "The U lowers the filled states of the shell that it acts on and raises the empty ones, so these figures depend on its size.", "The shares of the highest filled and the lowest empty state are means over any states that are degenerate with them. Those within 0.3 eV can differ, since a flatter band nearby can outweigh that state.", "The rest of the states lies in shells that aren't named, such as most elements' outer s, or in no orbital, as between the atoms. Most metals' empty p shells aren't projected on, so their neighbours' counts and shares take in part of that weight.", "The remaining notes are on the crystal's structure and ground state.", "r²SCAN+U can choose the wrong magnetic order, or give one to a crystal that really has none."], "caution": "The crystal's structure or ground state is in some doubt; see the notes after the results.", "values": {"filled_shells": {"Ag 4d": {"electrons_per_atom": 9.3, "centre_eV": -2.44, "lower_mark_eV": -5.2, "upper_mark_eV": -0.5}, "Zn 3d": {"electrons_per_atom": 10.0, "centre_eV": -3.65, "lower_mark_eV": -5.4, "upper_mark_eV": -1.7}, "Ni 3d": {"electrons_per_atom": 8.1, "centre_eV": -2.32, "lower_mark_eV": -5.3, "upper_mark_eV": -0.9}, "F 2p": {"electrons_per_atom": 5.7, "centre_eV": -3.64, "lower_mark_eV": -5.7, "upper_mark_eV": -1.4}}, "shares_within_0.3_eV_of_the_valence_band_top_percent": {"Ag 4d": 50, "F 2p": 41, "Ni 3d": 7, "Zn 3d": 1, "the rest": 2}, "shares_within_0.3_eV_of_the_conduction_band_bottom_percent": {"Ag 4d": 59, "F 2p": 35, "Ni 3d": 3, "the rest": 3}, "shares_of_the_highest_filled_state_percent": {"Ag 4d": 49, "F 2p": 42, "Ni 3d": 6, "Zn 3d": 2, "the rest": 2}, "shares_of_the_lowest_empty_state_percent": {"Ag 4d": 63, "F 2p": 31, "Ni 3d": 2, "the rest": 4}}, "structure": {"cell": {"a": 6.753, "b": 6.711, "c": 6.414, "beta": 92.6}, "sites": [["Ag", "2a", 0, 0, 0], ["Zn", "2c", 0, 0, 0.5], ["Ni", "4i", 0.498, 0, 0.2582], ["F", "4g", 0, 0.3171, 0], ["F", "4h", 0, 0.3054, 0.5], ["F", "4i", 0.2022, 0, 0.2612], ["F", "4i", 0.2131, 0, 0.7174]], "relaxed_in": "r²SCAN+U (U = 2.4 eV on Ni)", "starting_structure": "a calculated one from the Alexandria database"}, "ground_state": {"method": "r²SCAN+U", "program": "our DFT code", "energy_above_hull_meV_per_atom": 36, "magnetic_order": "antiferromagnetic", "kind_of_order_is_decided_in_this_method": false}, "notes_on_the_results": {"notes": ["The remaining notes are on the crystal's structure and ground state.", "The magnetic order is undecided, since the lowest states are too close to rank with confidence.", "The gap depends on the order: in r²SCAN+U and on the same k-points, another state, with a net moment of 3.0 μB per formula unit, has a gap that is 0.07 eV narrower.", "The crystal has moments on Ag, which has no U, and in our tests on such compounds the gap in r²SCAN+U was typically a third of HSE06's."]}, "run_times": {"this_property": ["Our DFT code, r²SCAN+U single point with density of states (24 atoms, 108 k-points, 720-point k-mesh for the density of states, spin-polarised): 1.9 min on 16 vCPUs (AMD EPYC)."]}}